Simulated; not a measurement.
{"formula": "Co2Nb2O7", "space_group": "C2/m", "property": "electric field gradients and quadrupole couplings", "method": {"name": "r²SCAN+U (U = 2.3 eV on Co)", "program": "dft", "known_error": "In our tests on 74 crystals, none a known magnet or with a U, 83 quadrupole couplings lay typically 10% from the measured ones, but small ones can be far off, and in four salts with nearly degenerate d orbitals Fe's Mössbauer splittings were mostly 1.6 to 3 times too large."}, "notes": ["The gradients are for atoms at rest. Vzz is the tensor's principal value of largest size. A coupling is the size of eQVzz/h, for the isotope's tabulated quadrupole moment Q (Stone, IAEA, INDC(NDS)-0833, 2021). A site's number counts its element's sites in the structure's order.", "The gradients are those of the magnetic state, whose order, uneven filling of the orbitals or slight distortion can give a site a gradient or an asymmetry that the structure's symmetry forbids. Where it makes a site's atoms differ, the largest is given. An NQR line leaves out the hyperfine field of that order, which would split it.", "The remaining notes are on the crystal's structure and ground state.", "In our tests on oxides, the gap in r²SCAN with a U missed measured ones by 0.5 eV on average, and was about as often too wide as too narrow.", "r²SCAN+U can choose the wrong magnetic order, or give one to a crystal that really has none."], "caution": "Some of these results are doubtful; see the notes after them.", "values": {"sites": {"Co": {"Vzz_1e21_V_per_m2": 5.58, "asymmetry": 0.13, "isotope": "59Co", "quadrupole_coupling_size_MHz": 56.6, "highest_NQR_line_MHz": 12.1}, "Nb": {"Vzz_1e21_V_per_m2": 3.76, "asymmetry": 0.5, "Vzz_axis": "towards a neighbouring O", "isotope": "93Nb", "quadrupole_coupling_size_MHz": 29.1, "highest_NQR_line_MHz": 4.75}, "O1": {"Vzz_1e21_V_per_m2": -1.4, "asymmetry": 0.39, "isotope": "17O", "quadrupole_coupling_size_MHz": 0.867, "highest_NQR_line_MHz": 0.253}, "O2": {"Vzz_1e21_V_per_m2": 2.59, "asymmetry": 0.14, "isotope": "17O", "quadrupole_coupling_size_MHz": 1.6, "highest_NQR_line_MHz": 0.48}, "O3": {"Vzz_1e21_V_per_m2": 2.8, "asymmetry": 0.91, "isotope": "17O", "quadrupole_coupling_size_MHz": 1.73, "highest_NQR_line_MHz": 0.465}}}, "structure": {"cell": {"a": 6.656, "b": 8.522, "c": 5.285, "beta": 101.14}, "sites": [["Co", "4g", 0, 0.3108, 0], ["Nb", "4i", 0.2558, 0, 0.3997], ["O", "2c", 0, 0, 0.5], ["O", "4i", 0.4404, 0, 0.7295], ["O", "8j", 0.227, 0.1825, 0.2118]], "relaxed_in": "r²SCAN+U (U = 2.3 eV on Co)", "starting_structure": "a guess, made by putting other elements into a known structure and scaling its cell"}, "ground_state": {"method": "r²SCAN+U", "program": "dft", "energy_above_hull_meV_per_atom": 84, "magnetic_order": "antiferromagnetic"}, "notes_on_the_results": {"notes": ["By Löwdin's projections, Nb's d orbitals hold 3.09 electrons, and dxy + dx²−y² − (dxz + dyz)/2 − dz² is +0.16, with z along the axis of Vzz. These counts move charge from anions to cations, so they compare only between sites with like neighbours, and to about 0.03 electron. A positive imbalance makes Vzz more positive, but uneven p orbitals, which aren't counted, often outweigh it.", "Where the asymmetry is near 1, Vzz's sign and axis say little.", "The remaining notes are on the crystal's structure and ground state.", "The electrons with a U may settle in several states, and this is the lowest that a search found in this cell."]}, "run_times": {"this_property": ["r²SCAN+U single point with electric field gradients (22 atoms, 144 k-points, spin-polarised): 25 s on 16 vCPUs (AMD EPYC).", "r²SCAN+U single point (22 atoms, 144 k-points, spin-polarised): 32 s on 16 vCPUs (AMD EPYC).", "Together these used 15 vCPU-minutes."]}}